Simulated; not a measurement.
{"formula": "Ga7AlAs8", "space_group": "F-43m", "property": "a dopant's or impurity's charge states, levels and formation energy", "of": {"defect": "Bi on As's site", "site": ["As", "16e", 0.875, 0.875, 0.875]}, "series": ["Guests on As's site in Ga7AlAs8 (F-43m)", "Bi on As's site in different crystals"], "results": {"r²SCAN": {"method": {"name": "r²SCAN supercell at one k-point, searched from several starting structures in PBEsol, corrected for its size, and set against HSE06's band edges, with the energies of the states that are stable or nearly so from a larger supercell of 128 atoms at four k-points", "program": "VASP 6.6.1 for the supercells and the alignment of the band edges, and our DFT code for the host's permittivities, gap in HSE06 and competing phases, with our own scripts for the search, the relaxations and the size correction", "known_error": "As it's run here, against 16 measured levels of s and p elements on a site (12 in Si or Ge), this method was 0.09 eV off on average, or 7% of the gap (34% at worst), where guessing mid-gap is 31% off. That passed our mark. It gave no value for 2 more. The tests of the method as it's run here weren't blind: the calculation, and our rules for which values count, were refined after results on those cases had been seen, though nothing was fitted to them. Formation energies were checked only for 8 interstitial 3d metals in Si, and were 0.43 eV (16%) from measured ones on average, and mostly too low.", "formation_energies": "They are VASP's, all lowered by 0.06 eV, which is our DFT code's difference from it on single points at a charge of 0, each with its own elements. That is because VASP's PAW files here are lighter."}, "values": {"host_band_gap_in_HSE06_eV": 1.48, "stable_charges": [0], "transition_levels": [], "formation_energy_with_fermi_level_at_valence_band_top_eV": {"0": 0.48}, "formation_energy_with_fermi_level_in_mid_gap_eV": 0.48, "growth_for_these_energies": {"favours_the_defect": "most", "chemical_potentials_from_elements_at_0_K_eV": {"Bi": 0.0, "As": -0.85}, "in_equilibrium_with": ["solid GaBi from the Materials Project", "solid GaAs from the Materials Project"]}}, "bader_charges": {"method": "Bader's partition of r²SCAN's density in our DFT code, on VASP's structures and spins, in units of e. They are usually much smaller than formal charges.", "by_the_cell's_charge": {"0": {"guest": -0.38, "atom_that_it_replaces": -0.77, "nearest_neighbours": [{"element": "Ga", "count": 4, "mean_charge": 0.66, "in_the_perfect_crystal": 0.77}]}}}, "second_code": {"method": "Our DFT code repeated the stable states in r²SCAN as single points on VASP's structures and spins, with its own PAW files and its own energies of the elements. It then searched each for a lower electronic state, with the spin free and the atoms held. The structures, the band edges, any change in a larger supercell and any hydrogen-like estimate are taken from the first calculation, so those aren't checked.", "formation_energy_from_the_elements_in_mid_gap": {"VASP_eV": 1.39, "dft_eV": 1.34, "difference_as_percent": -4.0}, "search_by_charge": {"0": "It found no state more than 0.05 eV lower."}}}, "HSE06": {"method": {"name": "HSE06 supercell at one k-point, with the atoms relaxed from where r²SCAN left them after a search in PBEsol, and corrected for its size, with r²SCAN's changes of energy in a larger supercell of 128 atoms at four k-points", "program": "Our DFT code, after the semilocal runs in VASP 6.6.1, with our own scripts for the search, the relaxations and the size correction", "known_error": "As it's run here, against 18 measured levels of s and p elements on a site (13 in Si or Ge), this method was 0.08 eV off on average, or 9% of the gap (36% at worst), and mostly too high, where guessing mid-gap is 32% off. That passed our mark. The tests of the method as it's run here weren't blind: the calculation, and our rules for which values count, were refined after results on those cases had been seen, though nothing was fitted to them."}, "values": {"host_band_gap_eV": 1.48, "stable_charges": [0], "transition_levels": []}}, "DD-RSH-CAM": {"method": {"name": "DD-RSH-CAM supercell at one k-point, with the atoms relaxed from where r²SCAN left them after a search in PBEsol, and corrected for its size, with r²SCAN's changes of energy in a larger supercell of 128 atoms at four k-points", "program": "Our DFT code, after the semilocal runs in VASP 6.6.1, with our own scripts for the search, the relaxations and the size correction", "known_error": "As it's run here, against 16 measured levels of s and p elements on a site (13 in Si or Ge), this method was 0.10 eV off on average, or 10% of the gap (42% at worst), and mostly too high, where guessing mid-gap is 31% off. That passed our mark. It gave no value for 2 more. The tests of the method as it's run here weren't blind: the calculation, and our rules for which values count, were refined after results on those cases had been seen, though nothing was fitted to them."}, "values": {"host_band_gap_eV": 1.71, "stable_charges": [0], "transition_levels": []}}}, "agreement": "The functionals r²SCAN, HSE06 and DD-RSH-CAM agree that this defect stays neutral, with no donor or acceptor level. These results aren't independent: the hybrids start from r²SCAN's structures and spins, or from each other's, and try no other charge, and r²SCAN takes HSE06's band edges.", "formation_energy_from_the_elements_in_mid_gap": {"about": "The guest comes from its element at 0 K, and any atom that it replaces returns to its own, so no compound limits their chemical potentials. The Fermi level is in the middle of HSE06's gap, and each method has its own lowest charge there. The elements have r²SCAN's structures and magnetic orders in each method, but for weak moments and moves worth under 0.05 eV, and any change that r²SCAN found in a larger supercell is added in each. Unless it's noted otherwise, the r²SCAN and rev-vdW-DF2 values are VASP's, shifted by our DFT code's difference from it on single points in r²SCAN. The HSE06 value comes from the same code and supercells as its levels, with no dispersion forces. The rev-vdW-DF2 value comes from single points in VASP on r²SCAN's structures and spins, at each charge within 0.5 eV of the lowest in r²SCAN. HSE06's and rev-vdW-DF2's formation energies haven't been checked against measurements.", "r²SCAN": {"program": "VASP, shifted towards our DFT code", "charge": 0, "energy_eV": 1.34}, "HSE06": {"program": "our DFT code", "charge": 0, "energy_eV": 1.33, "by_charge_with_fermi_level_at_valence_band_top_eV": {"0": 1.33}}, "rev-vdW-DF2": {"program": "VASP, shifted towards our DFT code", "charge": 0, "energy_eV": 1.35}, "agreement": {"on_the_sign": "they agree", "spread_eV": 0.02, "spread_as_percent_of_the_mean_size": 1}}, "explaining_quantities": {"about": "These are for the first supercell, and the charges that came out stable, except those whose energy is only an estimate. Each functional relaxes from the last one's structure, and stops once it's predicted to gain under 8 meV more (16 in r²SCAN, after its first step), so distances may be a few hundredths of an Å off its own minimum, or still the last one's. One k-point can split bonds that should be equal, by as much as 6% for a soft centre in a narrow gap, and so a splitting of that size doesn't show a real distortion. A guest's move off its site may be false too. Orbitals are Kohn–Sham ones at the supercell's one k-point, which misses the band edges, and count from that functional's own valence-band top with no correction for the cell's charge, so they aren't transition levels. The nearest atoms needn't all be bonded.", "host_band_edges_on_r²SCAN's_structure_with_the_mean_potentials_aligned": {"r²SCAN": {"valence_band_top_eV": 0.0, "conduction_band_bottom_eV": 1.06}, "HSE06": {"valence_band_top_eV": -0.17, "conduction_band_bottom_eV": 1.31}}, "host_static_permittivity_in_r²SCAN_principal_values": [13.1, 13.1, 13.1], "r²SCAN": {"moments_and_shares": "within VASP's atomic spheres", "nearest_atoms_of_the_replaced_atom_Å": {"Ga": [2.45, 2.46, 2.46, 2.46]}, "by_charge": {"0": {"no_atom_moved_in_this_functional": true, "nearest_atoms_Å": {"Ga": [2.63, 2.63, 2.63, 2.63]}, "guest_off_its_site_Å": 0.0, "largest_move_of_a_host_atom_Å": 0.18, "the_cell's_moment_μB": 0, "highest_filled_orbital": {"eV": -0.1, "percent_on_the_guest": 12}, "lowest_empty_orbital": {"eV": 1.57, "percent_on_the_guest": 1}}}}, "HSE06": {"moments_and_shares": "Hirshfeld's and Voronoi's, in our DFT code", "nearest_atoms_of_the_replaced_atom_Å": {"Ga": [2.45, 2.46, 2.46, 2.46]}, "by_charge": {"0": {"no_atom_moved_in_this_functional": true, "nearest_atoms_Å": {"Ga": [2.63, 2.63, 2.63, 2.63]}, "guest_off_its_site_Å": 0.0, "largest_move_of_a_host_atom_Å": 0.18, "the_cell's_moment_μB": 0, "highest_filled_orbital": {"eV": -0.13, "percent_on_the_guest": 8}, "lowest_empty_orbital": {"eV": 1.98, "percent_on_the_guest": 1}}}}, "DD-RSH-CAM": {"moments_and_shares": "Hirshfeld's and Voronoi's, in our DFT code", "nearest_atoms_of_the_replaced_atom_Å": {"Ga": [2.46, 2.46, 2.46, 2.46]}, "by_charge": {"0": {"no_atom_moved_in_this_functional": true, "nearest_atoms_Å": {"Ga": [2.63, 2.63, 2.63, 2.63]}, "guest_off_its_site_Å": 0.0, "largest_move_of_a_host_atom_Å": 0.18, "the_cell's_moment_μB": 0, "highest_filled_orbital": {"eV": -0.12, "percent_on_the_guest": 8}, "lowest_empty_orbital": {"eV": 2.1, "percent_on_the_guest": 1}}}}}, "structure": {"host": {"relaxed_in": "r²SCAN", "relaxed_by": "our DFT code", "cell": {"a": 11.34}, "sites": [["Ga", "4a", 0, 0, 0], ["Ga", "24g", 0.0002, 0.25, 0.25], ["Al", "4b", 0.5, 0.5, 0.5], ["As", "16e", 0.3751, 0.3751, 0.3751], ["As", "16e", 0.875, 0.875, 0.875]], "starting_structure": "an ordered model of a disordered alloy, made by putting other elements into a structure from the Materials Project or the Crystallography Open Database and relaxing it with the learned potential PET-OMat"}, "defect_in_r²SCAN": {"supercell_vectors_Å": [[0.0, 11.34, 0.0], [-11.34, 0.0, 0.0], [0.0, 0.0, 11.34]], "the_16_nearest_atoms_from_the_guest_by_charge_Å": {"0": [["Ga", 1.52, 1.52, 1.52], ["Ga", -1.52, 1.53, -1.51], ["Ga", -1.52, -1.52, 1.52], ["Ga", 1.52, -1.52, -1.51], ["As", 2.86, 2.86, 0.0], ["As", 2.87, 0.01, -2.86], ["As", 0.0, -2.86, 2.87], ["As", 0.0, -2.86, -2.86], ["As", -2.87, 0.0, -2.86], ["As", 0.0, 2.87, -2.86], ["As", -2.86, 0.0, 2.87], ["As", 2.86, -2.88, 0.01], ["As", -2.87, -2.87, 0.01], ["As", -2.88, 2.86, 0.01], ["As", 2.87, 0.0, 2.87], ["As", 0.0, 2.87, 2.87]]}}}, "notes": {"on all the methods": ["Charges from +2 to −2 were calculated, in a supercell of 64 atoms whose images lie 11.3 Å apart. There, at one mean-value k-point, away from Γ, VASP relaxed 41 defect structures with PBEsol, and then, with r²SCAN, the best at each charge that the defect held. A relaxation stops, often at its first step in the second functional, once it is predicted to gain under 4 meV more in the first or 8 meV in the second (16 after its first step), and that gain is counted. One that runs out of steps may have up to 50 meV left. The size correction (after Kumagai and Oba) uses a static permittivity of 13.1. Of the structures in PBEsol, 4 began from random distortions on the reported site, at a charge of 0. Where PBEsol left other forms near the best there, the lowest few were relaxed in r²SCAN too. That stage found no clearly lower state that is counted. Each of two sites of As had its own search through the charges. The numbers here are for the site As2, on which the defect costs least in r²SCAN, to within 0.1 eV, in mid-gap.", "At a charge of 0, it has 4 Ga at 2.63 Å, where As had 4 Ga at 2.46 Å.", "Spin–orbit coupling is left out, and could move a level in the 6p shell of Bi by half an eV or more, though hardly one in its 6s shell.", "The levels on the other site are only for information, and are from r²SCAN's energies in the first supercell, counted from HSE06's valence-band top. On As1 it costs 0.12 eV more in mid-gap, and has no level in the gap.", "An electron that might trap itself beside it wasn't sought.", "Only the nearest neighbours are listed, so longer bonds may be left out.", "An element's sites are numbered in the order in which the structure lists them.", "Every value leaves out spin–orbit coupling, which in r²SCAN narrows the host's gap by 0.10 eV (10%).", "The host was relaxed with its symmetry kept. On a coarser k-mesh that both codes took, VASP's gap with the supercell's PAW files differs from our DFT code's in HSE06 by −0.015 eV (−1.0%), and in DD-RSH-CAM by −0.066 eV (−3.8%). The conduction-band bottom is set by our DFT code's gap, so depths below it from VASP's cells would change by as much against VASP's own.", "DD-RSH-CAM's share of exact exchange comes from the electronic permittivity in r²SCAN, and wasn't made self-consistent. Fitted to the screening in the random-phase approximation on r²SCAN's bands, its inverse range is 1.20 Å⁻¹.", "The search can still miss a lower structure. In 91 settled defects of a random sample, twelve further random starting structures at each charge that they held lowered the least energy at some Fermi level by over 0.1 eV in 11, in r²SCAN's first supercell. The median of those falls was 0.4 eV (17% of the gap), and the largest 1.9 eV. Counting unstable charges too, 27 of 424 states fell by over 0.1 eV. This record's values include no such further random structures.", "To scale any error here, 0.1 eV is 6.7% of this crystal's gap in HSE06. The tests and other runs of ours that the methods' notes cite mostly used earlier builds of the programs."], "on r²SCAN": ["Aligned by the mean electrostatic potential, HSE06's valence-band top lies 0.17 eV below r²SCAN's, and its conduction-band bottom 0.25 eV above r²SCAN's, whose gap is 1.06 eV with the supercell's settings. Unless it is said below, a deep level stays put while those edges move, so its depth changes by that edge's shift.", "With r²SCAN, VASP also relaxed the states that are stable or nearly so in a larger supercell, of 128 atoms whose images lie 16.0 Å apart, and corrected them likewise. That changed their energies by −0.02 eV at 0. In that cell they and the perfect crystal were last relaxed with four k-points in place of one, which by itself changed their energies by up to 0.01 eV. The results include those changes, while the structures are the first cell's. Any other charge takes the change of the nearest one that was repeated. Counting from the valence-band top, the first cell alone gave no level in the gap.", "The defect is neutral at every Fermi level, with no level in the gap.", "These energies put the crystal 2 meV per atom above its competing phases of other formulas, which is within the functional's error, so it is taken as level with them, which narrows the chemical potentials' range or fixes them.", "The chemical potentials rest on energies at 0 K in r²SCAN, by our DFT code, of the elements, the host and any competing phases, each relaxed within its symmetry and searched for lower magnetic states in small cells. Those phases were picked from lists of known and predicted crystals by earlier calculations and learned potentials' estimates, so one may have been missed. Unmeasured cells that seem to be only the host with a little of the guest weren't counted.", "The formation energy depends only on the difference between the two chemical potentials, and other pairs may give the same.", "The potentials depend on a compound of which our lists have no measured structure. If it isn't really so stable, the defect would usually cost less."], "on HSE06": ["Our DFT code then relaxed the perfect cell and one of the defect's structures in HSE06, on the same lattice. The perfect cell's atoms hardly moved. The valence-band top and the gap of 1.48 eV are HSE06's by our DFT code for the crystal's own cell, whose atoms were relaxed likewise, but on a k-mesh and with its symmetry kept. That hardly changed the gap.", "At each structure's end our DFT code searched for a lower electronic state, with the net spin free. The atoms were held in that search, so it can miss a state that is lower only once they have moved. For the states that count it found none more than 0.03 eV lower.", "With r²SCAN, VASP also relaxed the states that are stable or nearly so in a larger supercell, of 128 atoms whose images lie 16.0 Å apart, and corrected them likewise. That changed their energies by −0.02 eV at 0. In that cell they and the perfect crystal were last relaxed with four k-points in place of one, which by itself changed their energies by up to 0.01 eV. HSE06 wasn't run in that cell, and its energies at those charges are given the same changes. Any other charge takes the change of the nearest one that was repeated.", "The defect is neutral at every Fermi level, with no level found in the gap. No positive state was found to be stable in the gap. No negative state was found to be stable in the gap.", "Counting from the valence-band top, the study from r²SCAN's energies, in the same gap, has no level in the gap.", "The defect's own relaxation in HSE06 gained 0.00 eV at 0."], "on DD-RSH-CAM": ["Our DFT code then relaxed the perfect cell and one of the defect's structures in DD-RSH-CAM, on the same lattice. The perfect cell's atoms moved by up to 0.01 Å, which gained 0.00 eV, and the defect's structures were given the same moves beforehand. The valence-band top and the gap of 1.71 eV are DD-RSH-CAM's by our DFT code for the crystal's own cell, whose atoms were relaxed likewise, but on a k-mesh and with its symmetry kept. That hardly changed the gap. DD-RSH-CAM's share of exact exchange falls from 100% at short range to 9% at long range, which is the inverse of the crystal's electronic permittivity, and is half way between at 0.4 Å.", "At each structure's end our DFT code searched for a lower electronic state, with the net spin free. The atoms were held in that search, so it can miss a state that is lower only once they have moved. For the states that count it found none more than 0.03 eV lower.", "With r²SCAN, VASP also relaxed the states that are stable or nearly so in a larger supercell, of 128 atoms whose images lie 16.0 Å apart, and corrected them likewise. That changed their energies by −0.02 eV at 0. In that cell they and the perfect crystal were last relaxed with four k-points in place of one, which by itself changed their energies by up to 0.01 eV. DD-RSH-CAM wasn't run in that cell, and its energies at those charges are given the same changes. Any other charge takes the change of the nearest one that was repeated.", "The defect is neutral at every Fermi level, with no level found in the gap. No positive state was found to be stable in the gap. No negative state was found to be stable in the gap.", "Counting from the valence-band top, the study from r²SCAN's energies, in HSE06's gap of 1.5 eV, has no level in the gap.", "The defect's own relaxation in DD-RSH-CAM gained 0.00 eV at 0."]}, "run_times": ["HSE06 single point, with a search for lower states, in our DFT code (64 atoms): 180 s on 8 vCPUs (AMD EPYC).", "HSE06 relaxation, with a search for lower states, in our DFT code, 2 runs (64 atoms): 117 to 269 s each on 8 vCPUs (AMD EPYC, Intel Xeon).", "HSE06 band edges of the host in our DFT code, 2 runs (16 atoms): 17 to 40 s each on 16 vCPUs (AMD EPYC, Intel Xeon).", "HSE06 relaxation of the host's own cell in our DFT code (16 atoms): 37 s on 16 vCPUs (Intel Xeon).", "DD-RSH-CAM single point, with a search for lower states, in our DFT code (64 atoms): 259 s on 8 vCPUs (AMD EPYC).", "DD-RSH-CAM relaxation, with a search for lower states, in our DFT code, 2 runs (64 atoms): 169 to 591 s each on 8 vCPUs (AMD EPYC, Intel Xeon).", "DD-RSH-CAM band edges of the host in our DFT code (16 atoms): 20 s on 16 vCPUs (AMD EPYC).", "DD-RSH-CAM relaxation of the host's own cell in our DFT code (16 atoms): 61 s on 8 vCPUs (AMD EPYC).", "DD-RSH-CAM band edges of the host in our DFT code (16 atoms): 48 s on 8 vCPUs (AMD EPYC).", "HSE06 single point of a reference in our DFT code, 2 runs (2 atoms): 16 to 28 s each on 8 vCPUs (AMD EPYC).", "r²SCAN single point, with a search for lower states, in our DFT code, 2 runs (64 atoms): 52 to 163 s each on 8 vCPUs (AMD EPYC, Intel Xeon).", "r²SCAN single point of a reference in our DFT code, 2 runs (2 atoms): 3 to 5 s each on 8 vCPUs (AMD EPYC)."]}